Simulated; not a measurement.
{"title": "H₂ breaking the Si–Si back bond of (*Si)₃SiH, on Si(111), with one H on each top Si atom", "sort": "cleavage of a back bond", "process": "chemical etching, by neutral molecules or atoms in a vacuum, with no ions, light or solvent", "equation": "(*Si)₃SiH + H₂(g) → (*Si)₂SiH₂ + *SiH", "notation": "A star marks an atom that is bound to the rest of the solid, a dot a dangling bond, and (g) one molecule or atom in the gas.", "surface": "Si(111), with one H on each top Si atom.", "molecules": ["H₂, hydrogen"], "series": [{"series": "A molecule breaks one of a surface atom's bonds (the proton's relay: none; the surface: Si(111), with one H on each top Si atom; the site: 1; the bond: to *Si (a back bond); the atom's end groups: H; the atom's bonds to the solid: 3)", "what_changes": "the etchant", "here": "H₂"}, {"series": "A molecule breaks one of a surface atom's bonds (the etchant: H₂; the proton's relay: none; the atom's end groups: H; the atom's bonds to the solid: 3; the kind of bond: one to the solid)", "what_changes": "the surface and its site, and where an atom has unlike bonds the one that breaks", "here": "Si(111), with one H on each top Si atom; site 1; (*Si)₃SiH; bond to *Si (a back bond)"}], "method": {"slab": "The slab was cut from the bulk crystal, with 3 bilayers and an H-capped back. The lowest bilayer and its H are held. For this record DFT relaxed all but the 27 held atoms of the slab's 72 (Si₅₄H₁₈), in a periodic cell of 11.53 by 11.53 Å at 120° (1.15 nm²) that is 25 Å high.", "dft": "Plane-wave PAW DFT, with a cutoff of 510 eV (around which the plane waves fade out), a 2×2 mesh of k-points shifted from Γ by 0.5 and 0.5 of a step, Gaussian smearing of 0.01 eV and a dipole correction. Each gas is one molecule in a box, at the same cutoff. Structures were converged on r²SCAN+rVV10's own forces, to 0.03 eV/Å unless a doubt says otherwise, by our optimiser, in which a learned potential only chooses the next point. Each energy is then a single point with a search for lower electronic states, magnetic ones included. The values in HSE06-D3(BJ), rev-vdW-DF2, RPBE and ωB97M-V are such single points on r²SCAN+rVV10's structures, and not those methods' own minima or saddles. RPBE has no dispersion term, so can put a state that dispersion binds, as it does a large adsorbed molecule, far too high.", "search": "Paths were searched with the potential PET-MAD (PET-MAD-S 1.6, learned from r²SCAN without spin), with D3(BJ) added. From 3 choices of reacting atoms it relaxed 102 poses with the bonds half made, tried to climb from 11 of them to saddles, and drove the bonds from 10 other starts, and found 21 paths, repeats included. 5 of the lowest paths were then tried in DFT. The record gives one that runs downhill from the gas if there is one, and otherwise the lowest, preferring those without side reactions. Each saddle has a negative curvature in DFT, and was followed down on both sides. A lower path, or another reaction altogether, may exist. Any barrier between the gas and the path's start wasn't searched for in DFT. Beside those counts, a second search from 27 new starts, with another learned potential, offered DFT one further path. The lowest product was also sought by a second search, from new starts.", "clusters": "A value “on a cluster” is the slab's in ωB97M-V, plus the named method's less ωB97M-V's on H18Si7, which is cut from each structure around the reacting atoms, with H on its 13 cut bonds. A gas is its own cluster. Those runs are the DFT code's, all-electron and scalar-relativistic, with the functionals in x2c-TZVPPall with added diffuse functions, and with no counterpoise correction. CCSD(T) is on restricted Hartree–Fock orbitals, with a frozen core and frozen natural orbitals, in x2c-TZVPPall, and MP2 adds the step to x2c-QZVPPall with diffuse functions, without extrapolating. Whatever the cluster leaves out, such as most of a molecule's binding by dispersion, stays the hybrid's. As a test of the cut, the change from r²SCAN+rVV10 to ωB97M-V in the barrier differs by 0.06 eV between cluster and slab, or 2% of that value.", "zero_point_terms": "They are harmonic, from the vibrations of 12 atoms at and around the reacting bonds, with all the others held.", "warnings": "The optimiser's points go through the program's interface for dynamics, which can warn of a trajectory's energy whenever the search jumps to an unrelated structure. A real change of electronic state at a given structure shows against its single point, and is then listed as a doubt."}, "known_errors": ["Where 17 saddles from the same search were set against experiments, mostly for small molecules on silicon and metals, r²SCAN+rVV10's energy from the gas was off by 0.38 eV on average (70% of their mean size), and too low in 16. Against seven measured activation energies of eliminations from silanes, halodisilanes and germanes in the gas, r²SCAN+rVV10 with zero-point terms was off by 0.18 eV on average (8%), and missed our mark on the changes between like reactions (0.28 eV off, or about 100% of their mean size). On those molecules ωB97M-V (7%) and CCSD(T) (5%) met our marks. The highest step of one atom's removal didn't predict the measured activation energies of eight whole etches of Si and SiO₂, and missed our mark. Three of those, all by halogens or their atoms, had a stage for which no path to a stable product was found, and the other five were off by 0.8 eV on average (about 80%).", "In a random 44 steps with a whole barrier, a harder search from another seed moved that by a mean 0.04 eV (3%), and lowered no highest saddle by over 0.05 eV, but in two it found only a barrier 0.3 or 0.5 eV (5 or 48%) higher. Of eight with a partial or stray path, it lowered one by 1.05 eV (75% of those barriers' mean). Of 11 with no barrier, it gave a saddle in one. ", "Energies are electronic ones, extrapolated to no smearing, with no zero-point, thermal or entropy terms and no spin–orbit coupling. They hold for this slab and coverage, and the slab's size wasn't varied for this case."], "reacting_bonds": {"mechanism_searched": "The reacting Si atom gains H, and the Si atom from which it parts gains H.", "site_and_mechanism": "directly", "bonds_to_form": ["Si46–H73", "Si45–H74"], "bonds_to_break": ["H73–H74", "Si46–Si45"]}, "outcome": "One saddle was found on the path.", "values": [{"quantity": "barrier", "definition": "The energy of the saddle less that of the path's start.", "eV": {"r²SCAN+rVV10": 2.76, "CCSD(T) on a cluster": 3.14, "HSE06-D3(BJ)": 2.82, "rev-vdW-DF2": 2.73, "RPBE": 2.9, "ωB97M-V": 3.06}, "agreement": "The slab's 4 methods with dispersion span 0.33 eV, or 12% of r²SCAN+rVV10's value.", "zero_point_term_to_add_eV": {"r²SCAN+rVV10": 0.01}}, {"quantity": "saddle's energy from the gas", "definition": "The energy of the saddle less that of the reactants apart. It's negative where the saddle lies below the gas's level.", "eV": {"r²SCAN+rVV10": 2.75, "CCSD(T) on a cluster": 3.11, "HSE06-D3(BJ)": 2.78, "rev-vdW-DF2": 2.7, "RPBE": 2.9, "ωB97M-V": 3.04}, "agreement": "The slab's 4 methods with dispersion agree on the sign, and span 0.34 eV, or 12% of r²SCAN+rVV10's value. RPBE, without dispersion, has the same sign as r²SCAN+rVV10.", "zero_point_term_to_add_eV": {"r²SCAN+rVV10": 0.04}}, {"quantity": "reverse barrier", "definition": "The energy of the saddle less that of the path's end.", "eV": {"r²SCAN+rVV10": 1.9, "CCSD(T) on a cluster": 2.28, "HSE06-D3(BJ)": 1.97, "rev-vdW-DF2": 1.84, "RPBE": 1.79, "ωB97M-V": 2.32}, "agreement": "The slab's 4 methods with dispersion span 0.48 eV, or 25% of r²SCAN+rVV10's value.", "zero_point_term_to_add_eV": {"r²SCAN+rVV10": -0.11}}, {"quantity": "adsorption energy", "definition": "The energy of the path's start less that of the reactants apart. It's negative where the gas binds, before it reacts. Only places near the reacting sites were searched.", "eV": {"r²SCAN+rVV10": -0.01, "CCSD(T) on a cluster": -0.03, "HSE06-D3(BJ)": -0.04, "rev-vdW-DF2": -0.03, "RPBE": -0.01, "ωB97M-V": -0.03}, "agreement": "The slab's 4 methods with dispersion agree on the sign, and span 0.03 eV.", "zero_point_term_to_add_eV": {"r²SCAN+rVV10": 0.03}}, {"quantity": "reaction energy", "definition": "The energy of the path's end less that of the reactants apart. It's negative where the step releases energy. The product is the minimum in which this path ends, and may not be the lowest.", "eV": {"r²SCAN+rVV10": 0.85, "CCSD(T) on a cluster": 0.83, "HSE06-D3(BJ)": 0.81, "rev-vdW-DF2": 0.85, "RPBE": 1.1, "ωB97M-V": 0.72}, "agreement": "The slab's 4 methods with dispersion agree on the sign, and span 0.13 eV, or 15% of r²SCAN+rVV10's value. RPBE, without dispersion, has the same sign as r²SCAN+rVV10.", "zero_point_term_to_add_eV": {"r²SCAN+rVV10": 0.15}}], "rate_constants": {"about": "log₁₀ of rates in s⁻¹ over one saddle at one site, by harmonic transition-state theory. Each takes its method's energies, and r²SCAN+rVV10's quantum vibrations of the atoms that the zero-point terms cover, with those under 50 cm⁻¹ raised to that. The spread is that of the methods with dispersion. It isn't the whole error, since tunnelling, other paths, anharmonic motion and the other atoms' entropy are left out. None is given where a barrier is too low for the theory, or from a molecule that the method binds by under 3kT. They haven't been checked against measurements, and aren't rates of growth or etching.", "tables": [{"of": "From the gas over the saddle. It's for a free site and an ideal gas at 1 Torr, and holds while adsorbed molecules mostly desorb again. None is given where they would mostly fill the site.", "rates": [{"celsius": 25, "log10_per_second": {"r²SCAN+rVV10": -42.1, "CCSD(T) on a cluster": -48.2, "HSE06-D3(BJ)": -42.7, "rev-vdW-DF2": -41.3, "RPBE": -44.6, "ωB97M-V": -47.0}, "spread_in_decades": 6.9}, {"celsius": 250, "log10_per_second": {"r²SCAN+rVV10": -22.2, "CCSD(T) on a cluster": -25.7, "HSE06-D3(BJ)": -22.5, "rev-vdW-DF2": -21.7, "RPBE": -23.6, "ωB97M-V": -25.0}, "spread_in_decades": 4.0}, {"celsius": 600, "log10_per_second": {"r²SCAN+rVV10": -11.6, "CCSD(T) on a cluster": -13.7, "HSE06-D3(BJ)": -11.8, "rev-vdW-DF2": -11.3, "RPBE": -12.5, "ωB97M-V": -13.3}, "spread_in_decades": 2.4}]}, {"of": "Backwards from the path's end over the saddle.", "rates": [{"celsius": 25, "log10_per_second": {"r²SCAN+rVV10": -17.4, "CCSD(T) on a cluster": -23.8, "HSE06-D3(BJ)": -18.5, "rev-vdW-DF2": -16.4, "RPBE": -15.6, "ωB97M-V": -24.4}, "spread_in_decades": 8.0}, {"celsius": 250, "log10_per_second": {"r²SCAN+rVV10": -4.2, "CCSD(T) on a cluster": -7.8, "HSE06-D3(BJ)": -4.8, "rev-vdW-DF2": -3.6, "RPBE": -3.2, "ωB97M-V": -8.2}, "spread_in_decades": 4.6}, {"celsius": 600, "log10_per_second": {"r²SCAN+rVV10": 2.9, "CCSD(T) on a cluster": 0.7, "HSE06-D3(BJ)": 2.5, "rev-vdW-DF2": 3.2, "RPBE": 3.5, "ωB97M-V": 0.5}, "spread_in_decades": 2.7}]}]}, "notes": ["A separate search over sites and conformers found no product of this equation alone that lies more than 0.05 eV below this path's."], "states": {"about": "All of these are r²SCAN+rVV10's, unless a key names another method. An atom's number is its place in the cell, and a bonded neighbour is any atom within about 1.3 times the sum of the covalent radii, which at a saddle can be a mere contact. Energies count from the surface before the step, with any arriving gas far away. An imaginary wavenumber is from DFT's curvature along a direction that the optimiser's model gave, so its size is a lower limit. Stiff vibrations are the harmonic ones above 1300 cm⁻¹, of the atoms around the reacting bonds alone. Bader's charges are left out where their basins were doubtful, and on a slab with covalent bonds between like atoms, where their signs can mislead. Löwdin's are on another scale, and are too positive by the electrons that their orbitals miss, as their mean shows. A slab's gap and edges are those of the whole thin slab at its k-points, surface states and underside included, so they aren't the material's own. Those points omit Γ, so they can overstate even the slab's gap, and serve only to compare states. Where a molecule has no bound empty level, its LUMO is a state of its box. The dipole is the whole cell's, and is positive where its positive end is on top.", "in_order": [{"state": "the surface before the step", "is": "a minimum", "lengths_Å": {"Si46–Si45": 2.35}, "stiff_vibrations_per_cm": [2144, 2144, 2148], "bonded_neighbours_Å": {"Si45": "Si54 2.35, Si46 2.35, Si48 2.35, Si30 2.35", "Si46": "H64 1.50, Si37 2.35, Si45 2.35, Si43 2.35"}, "loewdin_charges_e": {"Si45": 0.02, "Si46": 0.15, "mean of all atoms": 0.04}, "gap_eV": {"r²SCAN+rVV10": 1.42, "HSE06-D3(BJ)": 1.85}, "band_edges_from_the_vacuum_eV": {"r²SCAN+rVV10": {"highest_filled": -5.04, "lowest_empty": -3.62}, "HSE06-D3(BJ)": {"highest_filled": -5.27, "lowest_empty": -3.42}}, "dipole_e_Å": 0.0}, {"state": "the arriving gas", "is": "a molecule of H₂", "lengths_Å": {"H73–H74": 0.74}, "stiff_vibrations_per_cm": [4432], "bonded_neighbours_Å": {"H73": "H74 0.74", "H74": "H73 0.74"}, "loewdin_charges_e": {"H73": 0.04, "H74": 0.04, "mean of all atoms": 0.04}, "homo_lumo_gap_eV": {"r²SCAN+rVV10": 10.91, "HSE06-D3(BJ)": 11.49}}, {"state": "the path's start", "is": "a minimum", "energy_eV": -0.01, "lengths_Å": {"Si46–H73": 4.88, "Si45–H74": 5.15, "H73–H74": 0.74, "Si46–Si45": 2.35}, "stiff_vibrations_per_cm": [2142, 2144, 2148, 4418], "bonded_neighbours_Å": {"Si45": "Si46 2.35, Si54 2.35, Si48 2.35, Si30 2.35", "Si46": "H64 1.50, Si37 2.35, Si43 2.35, Si45 2.35", "H73": "H74 0.74", "H74": "H73 0.74"}, "loewdin_charges_e": {"Si45": 0.02, "Si46": 0.15, "H73": 0.04, "H74": 0.04, "mean of all atoms": 0.04}, "gap_eV": {"r²SCAN+rVV10": 1.42, "HSE06-D3(BJ)": 1.85}, "dipole_e_Å": 0.01}, {"state": "the saddle", "is": "a saddle", "energy_eV": 2.75, "lengths_Å": {"Si46–H73": 1.69, "Si45–H74": 1.84, "H73–H74": 1.05, "Si46–Si45": 2.86}, "angles_deg": {"H74–H73–Si46": 71, "Si45–Si46–H73": 74, "H73–H74–Si45": 171, "Si46–Si45–H74": 34}, "imaginary_wavenumber_per_cm": 1319, "stiff_vibrations_per_cm": [1486, 1611, 2015, 2132, 2136], "bonded_neighbours_Å": {"Si45": "H74 1.84, Si54 2.33, Si30 2.34, Si48 2.35, Si46 2.86", "Si46": "H64 1.51, H74 1.67, H73 1.69, Si37 2.33, Si43 2.37, Si45 2.86", "H73": "Si46 1.69", "H74": "Si46 1.67, Si45 1.84"}, "loewdin_charges_e": {"Si45": -0.11, "Si46": 0.4, "H73": -0.04, "H74": 0.1, "mean of all atoms": 0.04}, "gap_eV": {"r²SCAN+rVV10": 1.37, "HSE06-D3(BJ)": 1.78}, "dipole_e_Å": 0.0}, {"state": "the path's end", "is": "a minimum", "energy_eV": 0.85, "lengths_Å": {"Si46–H73": 1.49, "Si45–H74": 1.48, "H73–H74": 2.24, "Si46–Si45": 3.41}, "stiff_vibrations_per_cm": [2111, 2150, 2153, 2171, 2176], "bonded_neighbours_Å": {"Si45": "H74 1.48, Si30 2.30, Si54 2.32, Si48 2.33", "Si46": "H73 1.49, H64 1.50, Si37 2.36, Si43 2.36", "H73": "Si46 1.49", "H74": "Si45 1.48"}, "loewdin_charges_e": {"Si45": 0.15, "Si46": 0.3, "H73": -0.07, "H74": -0.1, "mean of all atoms": 0.04}, "gap_eV": {"r²SCAN+rVV10": 1.48, "HSE06-D3(BJ)": 1.9}, "dipole_e_Å": -0.02}]}, "structures": {"about": "Positions in Å of the reacting groups and the atoms that hold them, with the vacuum along +z. The minima and saddles are r²SCAN+rVV10's. The slab is periodic in its plane, so two bonded atoms may be printed a cell apart.", "the path's start": "Si30 3.84 2.22 11.42; Si37 5.77 5.55 13.77; Si43 1.92 5.55 13.77; Si45 3.84 2.22 13.77; Si46 3.84 4.44 14.53; Si48 5.77 1.11 14.53; Si54 1.92 1.11 14.53; H64 3.84 4.44 16.02; H73 6.27 3.97 18.73; H74 5.88 3.49 18.33", "the saddle": "Si30 3.85 2.24 11.41; Si37 5.82 5.59 13.77; Si43 1.91 5.53 13.77; Si45 3.84 2.25 13.75; Si46 3.90 4.87 14.88; Si48 5.74 1.08 14.50; Si54 1.94 1.12 14.51; H64 3.67 5.73 16.10; H73 4.71 3.87 15.97; H74 4.29 3.28 15.20", "the path's end": "Si30 3.84 2.14 11.29; Si37 5.77 5.64 13.86; Si43 1.92 5.64 13.86; Si45 3.85 2.13 13.60; Si46 3.85 5.16 15.15; Si48 5.76 1.18 14.50; Si54 1.93 1.18 14.50; H64 3.84 6.27 16.16; H73 3.85 3.91 15.96; H74 3.85 3.61 13.74"}, "run_times": ["search for the step's paths with the learned potential PET-MAD and D3(BJ) (74 atoms): 542 s on 16 vCPUs (AMD EPYC).", "starts for a second search with the learned potential PET-MAD and D3(BJ) (74 atoms): 203 s on 8 vCPUs (AMD EPYC).", "searches for saddles and their ends with a learned potential, and not DFT (74 atoms): 15 s on one shared H100.", "single points on a second search's paths with the learned potential PET-MAD and D3(BJ) (74 atoms): 14 s on 4 vCPUs (Intel Xeon).", "r²SCAN+rVV10 relaxation, with the learned potential PET-MAD choosing the steps, 5 runs (72 to 74 atoms): 25 to 98 s each on 16 vCPUs (AMD EPYC).", "r²SCAN+rVV10 single point, with a search for lower electronic states, 8 runs (72 to 74 atoms): 48 to 79 s each on 16 vCPUs (AMD EPYC).", "r²SCAN+rVV10 relaxation of a molecule in the DFT code, with the learned potential PET-MAD choosing the steps (2 atoms): 10 s on 8 vCPUs (AMD EPYC).", "r²SCAN+rVV10 single point of a molecule in the DFT code, with a search for lower electronic states (2 atoms): 17 s on 8 vCPUs (AMD EPYC).", "r²SCAN+rVV10 search for saddles and their ends in the DFT code, with the learned potential PET-MAD choosing the steps (74 atoms): 685 s on 16 vCPUs (AMD EPYC).", "search for the lowest product with the learned potential PET-MAD and D3(BJ) (74 atoms): 183 s on 16 vCPUs (Intel Xeon).", "first guesses at the step's saddles with the learned potential PET-MAD and D3(BJ) (74 atoms): 128 s on 16 vCPUs (Intel Xeon).", "relaxations with a learned potential, and not DFT (74 atoms): 29 s on one shared H100.", "checks of the proposed structures with the learned potential PET-MAD and D3(BJ) (74 atoms): 14 s on 8 vCPUs (AMD EPYC).", "rev-vdW-DF2 single point of a molecule in the DFT code, with a search for lower electronic states (2 atoms): 13 s on 8 vCPUs (AMD EPYC).", "RPBE single point of a molecule in the DFT code, with a search for lower electronic states (2 atoms): 7 s on 8 vCPUs (AMD EPYC).", "HSE06-D3(BJ) single point of a molecule in the DFT code, with a search for lower electronic states (2 atoms): 13 s on 8 vCPUs (AMD EPYC).", "ωB97M-V single point of a molecule in the DFT code, with a search for lower electronic states (2 atoms): 34 s on 8 vCPUs (AMD EPYC).", "rev-vdW-DF2 single point, with a search for lower electronic states (72 atoms): 28 s on 16 vCPUs (AMD EPYC).", "RPBE single point, with a search for lower electronic states (72 atoms): 20 s on 16 vCPUs (AMD EPYC).", "HSE06-D3(BJ) single point, with a search for lower electronic states (72 atoms): 13 s on one H200.", "ωB97M-V single point, with a search for lower electronic states (72 atoms): 29 s on one H200.", "rev-vdW-DF2 single points on 3 structures in the DFT code, with a search for lower electronic states (74 atoms): 128 s on 16 vCPUs (AMD EPYC).", "RPBE single points on 3 structures in the DFT code, with a search for lower electronic states (74 atoms): 101 s on 16 vCPUs (AMD EPYC).", "HSE06-D3(BJ) single points on 3 structures in the DFT code, with a search for lower electronic states (74 atoms): 44 s on one H200.", "ωB97M-V single points on 3 structures in the DFT code, with a search for lower electronic states (74 atoms): 103 s on one H200.", "r²SCAN+rVV10 force constants by finite differences in the DFT code, 4 runs (72 to 74 atoms): 236 to 808 s each on 16 vCPUs (AMD EPYC, Intel Xeon).", "r²SCAN+rVV10 force constants by finite differences in the DFT code (2 atoms): 27 s on 8 vCPUs (AMD EPYC).", "single points of a molecule or a capped cluster in HSE06-D3(BJ), ωB97M-V, r²SCAN+rVV10, in a triple-zeta basis, in the DFT code, 5 runs (2 to 25 atoms): 4 to 31 s each on 8 vCPUs (AMD EPYC, Intel Xeon).", "CCSD(T) of a molecule or a capped cluster in a triple-zeta basis, with MP2 in a quadruple-zeta one, in the DFT code, 4 runs (23 to 25 atoms): 132 to 407 s each on 16 vCPUs (AMD EPYC, Intel Xeon).", "CCSD(T) of a molecule or a capped cluster in a triple-zeta basis, with MP2 in a quadruple-zeta one, in the DFT code (2 atoms): 4 s on 8 vCPUs (AMD EPYC)."]}